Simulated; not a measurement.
{"material": "amorphous Ge₂₂Se₇₈", "nominal_atomic_percent": {"Ge": 22.0, "Se": 78.0}, "how_its_cells_were_made": "A learned potential (a NEP) cooled 6 melts of about 100 atoms (starting temperature 1200 K) at 0.7 K/ps, under 0.3 GPa, and another, PET-MAD, annealed them. VASP, in r²SCAN+rVV10 without spin, then relaxed each glass's atoms and volume at 0 K. The melts were cooled under a load, which was chosen to bring six trial glasses near their measured densities. So fast a quench leaves more disorder than a real glass has, and the composition may really crystallise or unmix.", "cells": 5, "density": {"method": "The volume that VASP's r²SCAN+rVV10 gave after the learned potential's quench.", "known_error": "It was about 4% under the measured density in 32 chalcogenide glasses and films.", "g_per_cm3": 4.19}, "thermal_conductivity": {"method": "Calculated by the harmonic theory of Allen and Feldman, in r²SCAN+rVV10 without spin, by our plane-wave PAW DFT code. That relaxed each cell's atoms again at its volume, to 0.003 eV/Å, and found its force constants by perturbation theory, at 300 eV and Γ. They were interpolated to 4×4×4 wavevectors, with the long-ranged forces of the Born charges. A mode's diffusivity sums its couplings to the others by the heat flux, and we gave that sum's delta function a Gaussian's standard deviation of 0.38 to 0.39 meV, which is four spacings of the lower half of the modes. The modes have Bose–Einstein statistics, and the structure is frozen at every temperature. Anharmonicity, the long free paths of sound waves, any electrons' heat and a film's interfaces are left out.", "known_error": "It usually reads low, and it failed its check on changes. For about 35 chalcogenide glasses and films at room temperature, it gave a median of about 0.75 of the measured value, and 0.6 to 1.15 for eight in ten. Most bulk selenides read about 0.7, as did Ge₂Sb₂Te₅, the best-measured film, while one laboratory's films and two Te-rich glasses mostly read high. It followed the changes among bulk Ge–Ga–Se glasses, but among like tellurides it did worse than assuming none. Other temperatures are unchecked, and many such glasses soften or crystallise below 600 K.", "numerical_tests": "In tests on about ten chalcogenide cells, another k-point moved the value at 300 K by up to 4%, and the recommended 500 eV by about 1% at most. Leaving out the Born charges' forces lowered it by 2 to 6%. VASP's force constants, with our own sum, gave 7% more in one cell. Twice the atoms moved GeSe₂'s by −1 ± 3%.", "cautions": ["Some of these results are doubtful; see the notes after them."], "at_300_k_w_per_m_k": 0.133, "its_standard_error_over_the_cells": 0.005, "by_cell_at_300_k_w_per_m_k": {"1": 0.135, "2": 0.122, "3": 0.123, "4": 0.134, "5": 0.148}, "thermal_diffusivity_at_300_k_mm2_per_s": 0.104, "by_temperature_w_per_m_k": {"100 K": 0.118, "150 K": 0.126, "200 K": 0.13, "250 K": 0.131, "300 K": 0.133, "400 K": 0.134, "500 K": 0.134, "600 K": 0.134}, "notes_on_the_results": {"cautions": ["In cells 1 and 4, some interpolated modes away from Γ are imaginary, and are left out."]}}, "minimum_thermal_conductivity": {"method": "Cahill and Pohl's formula, for comparison, with the speeds of sound from Voigt's averages of VASP's r²SCAN+rVV10 elastic constants. For those a learned potential proposed how the ions follow a strain.", "known_error": "It reads high. For about 35 chalcogenides, the value at 300 K was a median 1.3 times the measured one, and 1.1 to 2.1 for eight in ten. Such cells' Young's moduli average about 14% under the measured ones, so the speeds are probably a little low.", "longitudinal_and_transverse_speeds_km_per_s": [2.03, 1.1], "at_300_k_w_per_m_k": 0.24, "at_high_temperature_w_per_m_k": 0.24}, "thermodynamics": {"method": "Our harmonic sums over the same r²SCAN+rVV10 modes of our DFT code, at constant volume.", "known_error": "They weren't checked against measurements. They leave out anharmonicity, expansion, the glass transition and the configurational entropy.", "heat_capacity_j_per_g_k": {"100 K": 0.218, "150 K": 0.262, "200 K": 0.284, "250 K": 0.296, "300 K": 0.303, "400 K": 0.311, "500 K": 0.315, "600 K": 0.317}, "vibrational_entropy_at_300_k_j_per_k_and_mole_of_atoms": 41.1, "zero_point_energy_mev_per_atom": 27.7}, "vibrations": {"method": "Our sums over the same harmonic r²SCAN+rVV10 modes and Allen–Feldman diffusivities of our DFT code, with the cells pooled. A participation ratio is 1 where all atoms share a mode's energy equally.", "known_error": "They weren't checked against measurements. In four cells of various glasses, VASP's wavenumbers agreed within about 5 cm⁻¹ (root mean square). So small a cell describes the lowest band poorly, and overstates a localised mode's participation ratio.", "columns": ["per cent of the modes", "their mean diffusivity in mm²/s", "per cent of the conductivity at 300 K", "their mean participation ratio at Γ", "per cent of the infrared intensity at Γ, by the Born charges of every cell"], "by_wavenumber_per_cm": {"0 to 20": [3.4, 0.39, 13.4, 0.4, 0.1], "20 to 40": [8.9, 0.257, 23.2, 0.47, 0.4], "40 to 60": [9.9, 0.192, 19.2, 0.44, 0.8], "60 to 80": [10.5, 0.142, 15.0, 0.44, 1.5], "80 to 100": [9.9, 0.106, 10.5, 0.41, 2.6], "100 to 120": [8.7, 0.076, 6.6, 0.37, 2.6], "120 to 140": [6.3, 0.044, 2.8, 0.26, 1.3], "140 to 160": [1.6, 0.014, 0.2, 0.14, 0.2], "160 to 180": [0.3, 0.0, 0.0, 0.08, 0.1], "180 to 200": [4.9, 0.01, 0.5, 0.1, 1.7], "200 to 220": [2.6, 0.006, 0.2, 0.07, 0.8], "220 to 240": [3.9, 0.01, 0.3, 0.07, 7.3], "240 to 260": [7.3, 0.033, 2.1, 0.16, 37.2], "260 to 280": [10.3, 0.036, 3.3, 0.2, 21.1], "280 to 300": [7.3, 0.031, 2.0, 0.16, 14.5], "300 to 320": [3.7, 0.023, 0.7, 0.12, 7.2], "320 to 340": [0.5, 0.006, 0.0, 0.06, 0.7]}}, "dielectric_response": {"method": "Perturbation theory in r²SCAN+rVV10 by our DFT code, on one shifted k-point, with the ions' part from the harmonic modes at Γ. One soft mode can dominate that part in a cell, so these are medians over every cell.", "known_error": "These weren't checked against measurements, and defect levels in a quenched cell's gap can inflate them. In 99 chalcogenide cells the electronic constant was a median 6% above that of a method in VASP, and the static one 9%. In cell 1, the program warned that the k-points may be too few for this response.", "electronic_dielectric_constant": 6.35, "static_dielectric_constant": 8.08, "mean_born_charges_e": {"Ge": 2.33, "Se": -0.66}}, "notes_on_the_results": {"remarks": ["One melt gave no relaxation. The relaxation stalled."]}, "run_times": ["r²SCAN+rVV10 relaxation, perturbation theory with a field and Allen–Feldman sums in our DFT code, 5 runs (100 atoms): 1,178 to 1,362 s each on 16 vCPUs (AMD EPYC)."]}